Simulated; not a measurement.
{"material": "amorphous Zr₄₉Hf₂₈Ta₂₃ oxide", "nominal_atomic_percent": {"Hf": 8.99, "O": 67.9, "Ta": 7.38, "Zr": 15.73}, "how_its_cells_were_made": "The learned potential PET-MAD-S 1.6 cooled 6 melts of about 100 atoms (starting temperature 4000 to 4400 K) at 87 to 98 K/ps, with its pressure corrected to DFT's, to 45% of their starting temperature, and then to 300 K in a few ps. VASP, in r²SCAN+rVV10 without spin, then relaxed each glass's atoms and volume at 0 K. Springs kept the hot anions from pairing. So fast a quench leaves more disorder than a real glass has, and the composition may really crystallise or unmix.", "cell": "Number 4 of 6. One cell's values scatter about the glass's.", "atoms_in_the_cell": {"Hf": 9, "O": 68, "Ta": 8, "Zr": 15}, "structure": {"method": "A learned potential's quench, last relaxed in r²SCAN+rVV10 by our DFT code.", "cubic_cell_side_angstrom": 10.878, "positions_angstrom": {"Hf": [[0.9, 4.72, 7.53], [0.03, 2.73, 2.56], [3.42, 0.9, 5.71], [9.67, 7.24, 8.5], [4.58, 5.44, 8.05], [6.38, 8.04, 6.68], [8.26, 10.53, 9.2], [6.33, 4.69, 5.13], [9.05, 9.86, 6.08]], "O": [[5.87, 1.61, 1.64], [0.06, 10.75, 5.83], [3.05, 5.9, 3.23], [6.4, 5.32, 9.2], [5.37, 5.36, 1.35], [4.59, 9.79, 9.82], [1.3, 2.12, 0.94], [1.95, 0.35, 7.23], [1.62, 10.04, 10.47], [9.84, 10.34, 7.97], [2.81, 5.01, 7.43], [7.35, 9.76, 7.39], [9.64, 3.43, 4.07], [1.46, 1.44, 9.41], [7.46, 3.79, 0.79], [7.38, 8.92, 2.77], [0.68, 10.62, 1.77], [1.59, 1.79, 3.52], [0.76, 5.39, 5.54], [10.28, 6.54, 3.79], [3.67, 3.4, 1.64], [4.04, 1.27, 10.29], [5.51, 6.18, 6.17], [3.3, 7.89, 0.66], [6.63, 0.93, 9.45], [3.99, 6.11, 9.94], [5.05, 9.96, 2.08], [0.07, 3.89, 9.49], [1.35, 8.4, 3.07], [6.26, 7.71, 0.06], [7.42, 10.29, 0.29], [2.35, 10.21, 4.9], [4.24, 3.58, 9.26], [10.37, 7.43, 10.63], [9.75, 1.8, 1.02], [4.45, 0.92, 7.49], [7.82, 5.9, 4.28], [4.89, 4.13, 3.89], [7.87, 3.11, 8.82], [4.89, 0.68, 4.4], [9.88, 8.51, 2.04], [7.55, 0.13, 4.47], [9.9, 10.04, 10.77], [9.7, 5.35, 7.31], [9.9, 9.18, 4.31], [8.05, 4.03, 6.11], [8.17, 6.72, 1.65], [7.07, 2.94, 3.88], [10.23, 4.36, 1.05], [8.36, 8.49, 9.47], [3.11, 2.78, 5.49], [8.9, 1.31, 6.34], [10.41, 8.21, 6.91], [0.25, 2.98, 6.8], [0.64, 6.29, 8.86], [7.8, 6.79, 7.57], [2.06, 4.75, 10.81], [5.86, 3.88, 7.14], [8.86, 5.43, 9.78], [5.4, 8.91, 5.06], [2.56, 8.92, 8.13], [1.11, 4.37, 3.16], [9.76, 1.38, 9.46], [7.98, 8.2, 5.33], [1.19, 6.51, 1.35], [5.05, 7.6, 8.2], [9.89, 1.07, 3.55], [2.02, 7.54, 5.42]], "Ta": [[0.24, 5.55, 10.73], [1.41, 6.62, 3.93], [0.25, 0.65, 0.02], [8.69, 7.74, 3.54], [8.5, 1.83, 4.59], [4.63, 7.92, 10.09], [7.83, 4.78, 7.96], [5.92, 10.09, 3.75]], "Zr": [[9.64, 5.09, 5.16], [0.04, 1.22, 7.55], [5.86, 3.44, 2.16], [3.3, 5.89, 1.14], [2.9, 10.73, 9.01], [2.78, 2.83, 10.66], [5.52, 2.27, 8.49], [9.19, 3.17, 10.47], [5.57, 0.14, 0.41], [7.07, 5.72, 0.29], [2.85, 3.52, 3.67], [0.65, 10.47, 3.77], [1.44, 9.09, 6.55], [0.82, 8.59, 1.03], [8.43, 8.6, 0.67]]}}, "density": {"method": "The volume that VASP's r²SCAN+rVV10 gave after the learned potential's quench.", "known_error": "It was 4% from the measured density (root mean square) in 45 oxide glasses and dense films.", "g_per_cm3": 7.11}, "thermal_conductivity": {"method": "Calculated by the harmonic theory of Allen and Feldman, in r²SCAN+rVV10 without spin, by our plane-wave PAW DFT code. That relaxed the cell's atoms again at its volume, to 0.003 eV/Å, and found its force constants by perturbation theory, at 500 eV and Γ. They were interpolated to 4×4×4 wavevectors, with the long-ranged forces of the Born charges. A mode's diffusivity sums its couplings to the others by the heat flux, and we gave that sum's delta function a Gaussian's standard deviation of 1.1 meV, which is four spacings of the lower half of the modes. The modes have Bose–Einstein statistics, and the structure is frozen at every temperature. Anharmonicity, the long free paths of sound waves, any electrons' heat and a film's interfaces are left out.", "known_error": "It usually reads low, and it failed its check on films. For about 55 bulk oxide glasses at room temperature, it gave a median 0.8 of the measured value, and 0.65 to 1.1 for eight in ten. About a quarter of those were measured as diffusivities, which we multiplied by our own heat capacities. For 19 oxide and nitride films the median was 0.8 too, but that range was 0.5 to 1.6, and it predicted the changes between one laboratory's films no better than assuming none. In–Zn and In–Ga–Zn oxides read 0.45 to 0.75, and no oxide of Hf or Zr could be checked. Other temperatures are nearly unchecked, and the cold values can be much lower still, as Si₃N₄'s was at 100 K.", "at_300_k_w_per_m_k": 0.811, "along_x_y_and_z_at_300_k_w_per_m_k": [0.758, 0.842, 0.833], "by_temperature_w_per_m_k": {"100 K": 0.387, "150 K": 0.542, "200 K": 0.661, "250 K": 0.748, "300 K": 0.811, "400 K": 0.891, "500 K": 0.936, "600 K": 0.963}}, "dielectric_response": {"method": "Perturbation theory in r²SCAN+rVV10 by our DFT code, on a shifted 2×2×2 mesh, with the ions' part from the harmonic modes at Γ. One soft mode can dominate that part in a cell.", "known_error": "These weren't themselves checked against measurements. In 356 oxide cells both constants were a median 2% above those of a method in VASP, whose static constant erred by about 25% against measured oxides. That one was 1.6 to 1.8 times too high for five of nine films with much La or Zr, and only 0.4 to 0.6 of the four highest measured constants, those of Nb₂O₅, SrTa₂O₆, LaLuO₃ and a bismuth borate.", "electronic_dielectric_constant": 4.47, "static_dielectric_constant": 22.2, "mean_born_charges_e": {"Hf": 5.05, "O": -2.49, "Ta": 5.88, "Zr": 5.13}}, "run_times": ["r²SCAN+rVV10 relaxation, perturbation theory with a field and Allen–Feldman sums in our DFT code (100 atoms): 637 s on 16 vCPUs (AMD EPYC)."]}